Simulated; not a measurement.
{"formula": "ScMo5", "space_group": "C2/m", "property": "Bader charges", "method": {"name": "r²SCAN, with Bader's analysis of the density", "program": "our DFT code", "known_error": "In our tests on over 100 crystals, our DFT code's and VASP's mean charges of an element differed by 0.01 e in the median, and by about 0.3 e at most, in perchlorates, where our DFT code's match a calculation with all the electrons."}, "notes": ["Sites are numbered by element in the order of the structure's list, and are given only where an element's atoms differ by 0.05 e or more.", "A Bader charge is not an oxidation state: in a salt it's usually smaller, and in an alloy it also counts how the atoms share the space.", "Our own script averages the atoms' charges, and gives any maximum of the density on a bond between two like atoms of a non-metal or metalloid to those atoms.", "Electrons between the atoms, as in an electride, count as an atom's unless the density has a maximum there."], "caution": "The crystal's structure or ground state is in some doubt; see the notes after the results.", "structure": {"cell": {"a": 10.158, "b": 3.178, "c": 6.367, "beta": 108.51}, "sites": [["Sc", "2a", 0, 0, 0], ["Mo", "2c", 0, 0, 0.5], ["Mo", "4i", 0.3266, 0, 0.1699], ["Mo", "4i", 0.3266, 0, 0.6558]], "relaxed_in": "r²SCAN", "starting_structure": "a calculated one from the Alexandria database"}, "values": {"mean_charges_e": {"Sc": 1.33, "Mo": -0.27}, "charges_of_unlike_sites_e": {"Mo1": -0.16, "Mo2": -0.36, "Mo3": -0.23}, "mean_basin_volumes_Å3": {"Sc": 10.2, "Mo": 17.5}}, "ground_state": {"method": "r²SCAN", "program": "our DFT code", "energy_above_hull_meV_per_atom": 43, "magnetic_order": "none"}, "notes_on_the_results": {"notes": ["The remaining notes are on the crystal's structure and ground state.", "Another structure of this formula, one from Alexandria in space group Cmmm, lies 21 meV per atom below the crystal."]}, "run_times": {"this_property": ["Our DFT code, r²SCAN single point with Bader charges (6 atoms, 972 k-points): 46 s on 4 vCPUs (Intel Xeon)."]}}